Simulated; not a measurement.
{"material": "amorphous La₀.₇Nb₀.₃O₁.₈ on monolayer MoS₂", "family": "amorphous insulators on monolayer channels", "design": {"channel": "MoS2", "host": "La", "guest": "Nb", "share": 0.3, "nitrogen": 0}, "what": "one periodic stack of amorphous La₀.₇Nb₀.₃O₁.₈ and monolayer MoS₂, with two interfaces", "formula": "La25Mo12Nb11H8O69S24", "method": "A stack is periodic, with one perfect trigonal prismatic sheet of 12 formula units between the two faces of a film of the insulator. The film was melted and quenched alone by the learned potential PET-MAD, with every mass set to 25 u, and four hydrogens on each face, which extra anions balance (two H₂O in an oxide). Restraints kept it within 21 Å, the anions apart, and each hydrogen on an anion near its face. That potential, with D3's dispersion, laid the sheet on the film and set the stack's height. Then r²SCAN+rVV10 relaxed its atoms for up to about eight steps at Γ, and r²SCAN at one other k-point lined up the sheet and the film's middle by the potentials at their atoms. The insulator's edges are medians over 6 cells of the glass alone, which PET-MAD quenched and r²SCAN relaxed. They are from PBE0 with 1/ε∞ of exact exchange, in one snapshot of PET-MAD's zero-point and 300 K vibrations. The sheet is cut from the 2H crystal, as r²SCAN+rVV10 relaxes that. Its edges are the free sheet's in HSE06, each moved as spin–orbit coupling moves r²SCAN's. The code is our DFT code, but for the crystal, the spin–orbit shifts and the glass's ε∞, which are VASP's.", "check_against_measurements": {"summary": "This method failed its check, against 20 barriers for holes by photoemission on MoS₂ and WS₂ of one or more layers. A change of insulator was 1.31 eV off (root mean square), where 0.5 was allowed and predicting no change gives 1.28. The values were 1.0 eV off, and the worst, one each of TiO₂ and ZnO, 2.5 eV. Three changes of channel on silica were 0.95 eV off, against 0.57. Six conduction edges by internal photoemission were from 0.4 eV too low to 1.4 eV too high. These figures are from before hydrogen was tethered to the anions in the melt. The channel's gap, which the barrier for electrons subtracts, is unchecked, as are the density, the permittivity and the bonds.", "properties": {}}, "caveats": ["The barriers rest on the dipoles of the film's faces, which the potential and the assumed amount of hydrogen set, and the standard errors leave that out. The potential feels no long-range field, and nothing keeps a film unpolarised. So a stack's barriers are for the film's middle, between faces whose own can differ by 2 eV. An insulator that is grown on a sheet may meet it quite differently, and its screening of the sheet's gap isn't included.", "A stack has a gap if r²SCAN gives it over 0.3 eV at its one k-point. The others are averaged in, and the mean is unsound if they are the majority.", "By our own rule, a cell is partly crystallised if its cations' strongest Bragg peak is over half a perfect crystal's. Glassy ones have 0.15 to 0.4 of it, and some lie between.", "The hybrid's gaps of these glasses can miss those of real films by about 2 eV either way. Silica's is 9.9 eV against a measured 8.9 (Afanas'ev and Stesmans, 2000).", "The quick quench leaves defects in some films, such as molecules of water, or silicon with under four anions."], "this_stack": {"electron_barrier_ev": 3.294, "hole_barrier_ev": -0.003, "r2scan_gap_at_one_k_point_ev": 1.307}, "mean_of_all_stacks": {"electron_barrier_ev": 3.017, "hole_barrier_ev": 0.274, "percent_with_a_gap": 100.0}, "partly_crystallised": false, "strongest_bragg_peak_of_the_cations": 0.293, "closest_pair_across_without_hydrogen": {"atoms": "S–O", "angstrom": 2.92}, "hydrogens_on_no_anion": 0, "oxygens_with_two_or_more_hydrogens": 0, "quench_ps": 14.4, "structure_from_learned_potential": {"lattice_angstrom": [[11.0, 0.0, 0.0], [-5.5, 9.526, 0.0], [0.0, 0.0, 23.398]], "sites_fractional": [["Mo", 0.1634, 0.6605, 0.0552], ["S", 0.8309, 0.325, 0.99], ["S", 0.83, 0.3255, 0.1207], ["Mo", 0.3307, 0.9941, 0.054], ["S", 0.9988, 0.6617, 0.9883], ["S", 0.9987, 0.6622, 0.1215], ["Mo", 0.1635, 0.1598, 0.0537], ["S", 0.8315, 0.8276, 0.9888], ["S", 0.8322, 0.8282, 0.1214], ["Mo", 0.3313, 0.4962, 0.0541], ["S", 0.9979, 0.1609, 0.9879], ["S", 0.0002, 0.1607, 0.1215], ["Mo", 0.4981, 0.8267, 0.0548], ["S", 0.1615, 0.4931, 0.9894], ["S", 0.1648, 0.4949, 0.1216], ["Mo", 0.5006, 0.3291, 0.054], ["S", 0.1643, 0.9941, 0.9875], ["S", 0.166, 0.9963, 0.1208], ["Mo", 0.6659, 0.6622, 0.055], ["S", 0.3314, 0.329, 0.9878], ["S", 0.3324, 0.329, 0.1183], ["Mo", 0.8332, 0.9942, 0.0553], ["S", 0.4997, 0.6615, 0.9881], ["S", 0.4977, 0.6609, 0.1213], ["Mo", 0.6641, 0.1587, 0.0553], ["S", 0.3298, 0.8252, 0.9882], ["S", 0.3309, 0.8284, 0.1211], ["Mo", 0.8326, 0.495, 0.055], ["S", 0.5, 0.1617, 0.9881], ["S", 0.4971, 0.1606, 0.1207], ["Mo", 0.9984, 0.8285, 0.0548], ["S", 0.6681, 0.4974, 0.9883], ["S", 0.6663, 0.4959, 0.1208], ["Mo", 0.9979, 0.3254, 0.0556], ["S", 0.6665, 0.9936, 0.9892], ["S", 0.6647, 0.993, 0.1216], ["O", 0.5333, 0.3944, 0.7285], ["O", 0.3354, 0.5295, 0.3997], ["O", 0.8116, 0.3272, 0.4767], ["O", 0.094, 0.3315, 0.2692], ["O", 0.5978, 0.1794, 0.3904], ["La", 0.8333, 0.1396, 0.6649], ["O", 0.9016, 0.7379, 0.401], ["O", 0.077, 0.8037, 0.7505], ["O", 0.4755, 0.2072, 0.6351], ["O", 0.3043, 0.7286, 0.3149], ["O", 0.5806, 0.863, 0.3782], ["La", 0.3622, 0.7543, 0.4269], ["O", 0.3497, 0.5461, 0.5989], ["O", 0.2462, 0.1152, 0.7245], ["O", 0.2755, 0.5808, 0.4996], ["La", 0.7902, 0.8634, 0.4266], ["Nb", 0.418, 0.1165, 0.7066], ["La", 0.0655, 0.7899, 0.4736], ["O", 0.5807, 0.4779, 0.5703], ["O", 0.6686, 0.9542, 0.712], ["O", 0.8103, 0.5019, 0.7655], ["O", 0.5921, 0.6275, 0.6717], ["Nb", 0.1352, 0.2627, 0.7372], ["O", 0.6342, 0.6487, 0.3625], ["O", 0.8233, 0.1369, 0.8478], ["O", 0.9677, 0.2659, 0.3717], ["La", 0.0603, 0.5183, 0.3209], ["O", 0.8978, 0.4404, 0.243], ["La", 0.405, 0.3933, 0.6441], ["O", 0.5051, 0.9942, 0.8705], ["O", 0.7727, 0.0579, 0.4771], ["La", 0.7903, 0.7207, 0.5867], ["O", 0.1847, 0.2789, 0.8155], ["La", 0.9988, 0.5377, 0.707], ["O", 0.835, 0.3402, 0.6574], ["O", 0.8754, 0.7911, 0.2608], ["La", 0.4387, 0.5066, 0.5048], ["O", 0.1019, 0.0011, 0.3871], ["O", 0.2181, 0.2806, 0.4937], ["O", 0.9373, 0.8902, 0.5095], ["O", 0.216, 0.764, 0.5447], ["La", 0.0478, 0.3881, 0.855], ["O", 0.8412, 0.7998, 0.7145], ["La", 0.6142, 0.8399, 0.293], ["O", 0.0966, 0.6006, 0.8102], ["O", 0.8136, 0.9659, 0.5934], ["Nb", 0.2125, 0.602, 0.577], ["O", 0.0611, 0.0853, 0.2687], ["La", 0.289, 0.2799, 0.2491], ["O", 0.3051, 0.4413, 0.7257], ["O", 0.3715, 0.9441, 0.68], ["Nb", 0.6622, 0.9413, 0.5463], ["La", 0.7407, 0.3768, 0.5767], ["Nb", 0.3167, 0.905, 0.3092], ["O", 0.8147, 0.5756, 0.6568], ["O", 0.4222, 0.5257, 0.2803], ["O", 0.2895, 0.551, 0.8701], ["Nb", 0.9522, 0.1679, 0.3046], ["La", 0.7622, 0.5035, 0.4225], ["O", 0.8261, 0.4332, 0.3465], ["La", 0.6776, 0.2601, 0.2877], ["O", 0.5511, 0.1476, 0.7596], ["O", 0.0545, 0.9123, 0.6319], ["O", 0.9215, 0.8736, 0.8516], ["La", 0.6553, 0.2446, 0.8443], ["O", 0.6334, 0.7637, 0.5101], ["O", 0.3177, 0.9366, 0.387], ["La", 0.4599, 0.7469, 0.6845], ["La", 0.3962, 0.9962, 0.5709], ["Nb", 0.4532, 0.4937, 0.3559], ["O", 0.0057, 0.3238, 0.7467], ["O", 0.1232, 0.229, 0.6519], ["Nb", 0.0364, 0.9219, 0.7106], ["O", 0.5371, 0.2041, 0.5025], ["O", 0.4928, 0.9974, 0.2787], ["O", 0.5133, 0.416, 0.428], ["O", 0.9808, 0.0581, 0.7419], ["O", 0.6806, 0.1182, 0.5757], ["O", 0.7821, 0.1133, 0.2699], ["O", 0.8683, 0.9669, 0.3359], ["La", 0.4249, 0.4847, 0.8173], ["O", 0.8622, 0.4293, 0.8752], ["La", 0.7481, 0.8956, 0.7915], ["O", 0.2348, 0.0241, 0.513], ["La", 0.3264, 0.7577, 0.8384], ["O", 0.4972, 0.8423, 0.5907], ["O", 0.0749, 0.7576, 0.3033], ["Nb", 0.6995, 0.5693, 0.7228], ["O", 0.6849, 0.642, 0.7975], ["La", 0.3388, 0.1698, 0.4302], ["La", 0.0583, 0.3847, 0.4639], ["La", 0.9115, 0.6468, 0.8412], ["O", 0.0963, 0.5919, 0.4189], ["O", 0.2301, 0.0099, 0.2811], ["O", 0.5311, 0.3318, 0.2414], ["O", 0.5167, 0.3515, 0.8672], ["O", 0.8604, 0.6021, 0.5209], ["O", 0.3486, 0.2892, 0.3416], ["Nb", 0.0327, 0.927, 0.316], ["La", 0.0833, 0.0886, 0.5579], ["O", 0.5089, 0.9533, 0.4884], ["O", 0.4804, 0.7324, 0.7864], ["Nb", 0.6493, 0.1486, 0.4608], ["O", 0.0383, 0.4486, 0.5634], ["O", 0.2111, 0.6492, 0.6561], ["H", 0.9292, 0.4251, 0.2068], ["H", 0.0126, 0.7241, 0.2701], ["H", 0.8894, 0.8241, 0.2218], ["H", 0.5869, 0.4147, 0.2186], ["H", 0.8071, 0.1001, 0.8863], ["H", 0.9977, 0.9593, 0.866], ["H", 0.5243, 0.9862, 0.9101], ["H", 0.4801, 0.332, 0.9056]]}, "structure_after_r2scan": {"lattice_angstrom": [[11.0, 0.0, 0.0], [-5.5, 9.526, 0.0], [0.0, 0.0, 23.398]], "sites_fractional": [["Mo", 0.1485, 0.6414, 0.0546], ["S", 0.8145, 0.3063, 0.9884], ["S", 0.8131, 0.306, 0.1213], ["Mo", 0.3163, 0.9755, 0.0541], ["S", 0.9823, 0.6426, 0.9879], ["S", 0.983, 0.6418, 0.122], ["Mo", 0.1493, 0.1414, 0.0545], ["S", 0.8161, 0.8082, 0.9885], ["S", 0.8164, 0.8089, 0.122], ["Mo", 0.3161, 0.4766, 0.0544], ["S", 0.9828, 0.1417, 0.988], ["S", 0.9833, 0.1412, 0.1221], ["Mo", 0.4823, 0.807, 0.0543], ["S", 0.1468, 0.4732, 0.9885], ["S", 0.1491, 0.4757, 0.1219], ["Mo", 0.4852, 0.3096, 0.0547], ["S", 0.149, 0.975, 0.9875], ["S", 0.1509, 0.976, 0.1217], ["Mo", 0.6498, 0.642, 0.0552], ["S", 0.3168, 0.3095, 0.988], ["S", 0.3177, 0.3101, 0.12], ["Mo", 0.8169, 0.975, 0.0552], ["S", 0.4837, 0.6412, 0.9875], ["S", 0.4824, 0.642, 0.1217], ["Mo", 0.6479, 0.1402, 0.055], ["S", 0.3152, 0.8074, 0.9873], ["S", 0.3161, 0.8087, 0.121], ["Mo", 0.8169, 0.4751, 0.0548], ["S", 0.4834, 0.1433, 0.9879], ["S", 0.4817, 0.1412, 0.1215], ["Mo", 0.9834, 0.8089, 0.0552], ["S", 0.6524, 0.4771, 0.988], ["S", 0.6513, 0.476, 0.1215], ["Mo", 0.9814, 0.307, 0.0556], ["S", 0.6507, 0.9743, 0.9885], ["S", 0.6484, 0.9731, 0.1217], ["O", 0.5414, 0.4017, 0.7284], ["O", 0.3235, 0.5236, 0.3941], ["O", 0.813, 0.3302, 0.4742], ["O", 0.0911, 0.3212, 0.2639], ["O", 0.5951, 0.1861, 0.389], ["La", 0.8392, 0.148, 0.6652], ["O", 0.9192, 0.7635, 0.3879], ["O", 0.1041, 0.8276, 0.7571], ["O", 0.4785, 0.2173, 0.6336], ["O", 0.3167, 0.731, 0.3186], ["O", 0.5861, 0.8919, 0.3851], ["La", 0.3618, 0.7566, 0.43], ["O", 0.3579, 0.5571, 0.5984], ["O", 0.2593, 0.1284, 0.7277], ["O", 0.2788, 0.5759, 0.4972], ["La", 0.7864, 0.8742, 0.4286], ["Nb", 0.4335, 0.1351, 0.7068], ["La", 0.0731, 0.8014, 0.4722], ["O", 0.5895, 0.4886, 0.5714], ["O", 0.6782, 0.9555, 0.7114], ["O", 0.8174, 0.5072, 0.7665], ["O", 0.6046, 0.6425, 0.6743], ["Nb", 0.1448, 0.2725, 0.7373], ["O", 0.6239, 0.6697, 0.3623], ["O", 0.8257, 0.1531, 0.8481], ["O", 0.9714, 0.2636, 0.3682], ["La", 0.0679, 0.5154, 0.3178], ["O", 0.9014, 0.4257, 0.2381], ["La", 0.4127, 0.4047, 0.6445], ["O", 0.5034, 0.0153, 0.8725], ["O", 0.7799, 0.0676, 0.4789], ["La", 0.7943, 0.7286, 0.5847], ["O", 0.1936, 0.2932, 0.8167], ["La", 0.0045, 0.5433, 0.7038], ["O", 0.8426, 0.3495, 0.6553], ["O", 0.8916, 0.7769, 0.2627], ["La", 0.4499, 0.513, 0.504], ["O", 0.1058, 0.0301, 0.3903], ["O", 0.2325, 0.2853, 0.4954], ["O", 0.9417, 0.8971, 0.508], ["O", 0.2299, 0.7689, 0.5358], ["La", 0.0579, 0.4037, 0.8519], ["O", 0.8613, 0.8024, 0.7238], ["La", 0.5993, 0.8466, 0.2991], ["O", 0.1073, 0.6088, 0.8066], ["O", 0.8191, 0.9733, 0.5937], ["Nb", 0.2198, 0.6085, 0.5739], ["O", 0.0469, 0.0705, 0.2692], ["La", 0.2821, 0.258, 0.2543], ["O", 0.3136, 0.4547, 0.7267], ["O", 0.3846, 0.9605, 0.6817], ["Nb", 0.666, 0.9516, 0.548], ["La", 0.7446, 0.3821, 0.5742], ["Nb", 0.3059, 0.8991, 0.313], ["O", 0.8216, 0.5852, 0.6571], ["O", 0.4249, 0.5113, 0.277], ["O", 0.2976, 0.5716, 0.8742], ["Nb", 0.9473, 0.1608, 0.3009], ["La", 0.7771, 0.5102, 0.4186], ["O", 0.8289, 0.4372, 0.3412], ["La", 0.6767, 0.2574, 0.2859], ["O", 0.5765, 0.1678, 0.7559], ["O", 0.0664, 0.9217, 0.635], ["O", 0.9294, 0.8878, 0.8583], ["La", 0.6707, 0.2701, 0.8403], ["O", 0.635, 0.7706, 0.5115], ["O", 0.3022, 0.9282, 0.3917], ["La", 0.4631, 0.7547, 0.6841], ["La", 0.4001, 0.0026, 0.5723], ["Nb", 0.4534, 0.4972, 0.3548], ["O", 0.013, 0.3321, 0.7454], ["O", 0.1374, 0.2387, 0.6531], ["Nb", 0.0557, 0.9365, 0.7136], ["O", 0.542, 0.2089, 0.5023], ["O", 0.4803, 0.0003, 0.2799], ["O", 0.5291, 0.4337, 0.4252], ["O", 0.9914, 0.0669, 0.743], ["O", 0.6826, 0.1241, 0.5792], ["O", 0.7737, 0.1054, 0.2671], ["O", 0.8585, 0.9608, 0.3361], ["La", 0.4331, 0.4993, 0.8175], ["O", 0.876, 0.4533, 0.8791], ["La", 0.7554, 0.8992, 0.7906], ["O", 0.2374, 0.027, 0.5149], ["La", 0.3339, 0.7754, 0.8364], ["O", 0.4995, 0.8485, 0.5916], ["O", 0.0854, 0.7454, 0.2993], ["Nb", 0.7081, 0.579, 0.7228], ["O", 0.6873, 0.6445, 0.8001], ["La", 0.3459, 0.1774, 0.4323], ["La", 0.0617, 0.3848, 0.4618], ["La", 0.9286, 0.6689, 0.8364], ["O", 0.0862, 0.5862, 0.4181], ["O", 0.219, 0.0046, 0.2886], ["O", 0.5279, 0.3178, 0.2317], ["O", 0.5166, 0.356, 0.869], ["O", 0.8622, 0.6111, 0.5149], ["O", 0.3622, 0.2908, 0.3431], ["Nb", 0.0223, 0.9167, 0.3275], ["La", 0.0903, 0.0958, 0.5583], ["O", 0.515, 0.9612, 0.4903], ["O", 0.4886, 0.7442, 0.7884], ["Nb", 0.6501, 0.1514, 0.4583], ["O", 0.0442, 0.456, 0.5621], ["O", 0.2157, 0.6637, 0.6518], ["H", 0.9422, 0.3994, 0.2076], ["H", 0.0083, 0.7312, 0.2712], ["H", 0.8975, 0.8315, 0.2295], ["H", 0.5731, 0.4188, 0.2299], ["H", 0.8196, 0.1141, 0.8857], ["H", 0.011, 0.9795, 0.8629], ["H", 0.5524, 0.0032, 0.9042], ["H", 0.4508, 0.3041, 0.8989]]}, "definitions": "The barrier for holes is the channel's valence edge less the insulator's, and that for electrons is the insulator's conduction edge less the channel's. By our own rule, the glass's valence edge passes over one filled level for every 20 anions, which in oxides usually puts it 0.2 to 0.7 eV under the highest, and with nitrogen can put it further. Its conduction edge passes over up to as many empty levels that are spread over fewer than ten atoms.", "run_times": ["r²SCAN and HSE06 on the channel in our DFT code, 2 runs (3 to 12 atoms): 8 to 30 s each on 16 vCPUs (AMD EPYC, Intel Xeon).", "melt, quench and vibrations of the glass with PET-MAD, 6 runs (95 atoms): 1,487 to 1,831 s each on 4 vCPUs (AMD EPYC, Intel Xeon).", "r²SCAN relaxation of the glass in our DFT code, 6 runs (95 atoms): 283 to 873 s each on 16 vCPUs (AMD EPYC, Intel Xeon).", "levels of the glass in our DFT code, once with HSE06 and twice with dielectric-dependent PBE0, 6 runs (95 atoms): 254 to 528 s each on 16 vCPUs (AMD EPYC, Intel Xeon).", "melt and quench of the film with PET-MAD, 16 runs (113 atoms): 694 to 1,954 s each on 4 vCPUs (AMD EPYC, Intel Xeon).", "relaxation of the sheet on the film with PET-MAD and D3, 16 runs (149 atoms): 241 to 1,990 s each on 4 vCPUs (AMD EPYC, Intel Xeon).", "r²SCAN+rVV10 relaxation of the stack in our DFT code, 16 runs (149 atoms): 72 to 165 s each on 16 vCPUs (AMD EPYC)."]}